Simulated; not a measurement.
{"formula": "Bi3AlO6", "space_group": "Cmc2_1", "property": "band gap", "method": {"name": "HSE06, without phonons or spin–orbit coupling, but for the values that name the coupling", "program": "dft", "known_error": "In our tests on 56 compounds of Tl, Pb or Bi, HSE06 without spin–orbit coupling missed the measured gap by 0.5 eV on average, and was usually too wide."}, "notes": ["HSE06's band edges were sought on its k-mesh, at points where the ground state's bands lie at or near their edges, and where its own levels pointed to a narrower gap. So a place that symmetry doesn't fix is usually taken from those bands, and is only rough.", "The change that spin–orbit coupling makes to the gap is from HSE06 made self-consistent with it.", "In our tests on 16 gaps under 4 eV, HSE06 with the coupling was 0.2 eV narrower than measured on average, and it can be 1 eV narrower in an ionic crystal.", "Coordinates of k are in the reciprocal axes of the conventional cell."], "structure": {"cell": {"a": 9.378, "b": 11.701, "c": 5.452}, "sites": [["Bi", "4a", 0, 0.1037, 0], ["Bi", "8b", 0.1919, 0.385, -0.0128], ["Al", "4a", 0, 0.3031, 0.5457], ["O", "4a", 0, 0.2757, 0.2302], ["O", "4a", 0, 0.4387, 0.6909], ["O", "8b", 0.1574, 0.2461, 0.6876], ["O", "8b", 0.1538, 0.028, 0.2508]], "relaxed_in": "r²SCAN", "starting_structure": "a calculated one from the Alexandria database"}, "values": {"band_gap_eV": 3.7, "gap_type": "indirect", "valence_top_at": "zone-boundary point k = (0, 1, 0.5)", "conduction_bottom_at": "near k = (0, 0.01, 0.38)", "least_direct_gap_eV": 4.02, "least_direct_gap_at": "near k = (0, 0.69, 0)", "band_gap_with_spin_orbit_eV": 3.13, "least_direct_gap_with_spin_orbit_eV": 3.23}, "ground_state": {"method": "r²SCAN", "program": "dft", "energy_above_hull_meV_per_atom": 84, "band_gap_eV": 3.05, "band_gap_with_spin_orbit_eV": 2.51, "magnetic_order": "none"}, "run_times": {"this_property": ["HSE06 single point with band energies, 2 runs (20 atoms): 57 s (16 k-points, bands at 3 k-points) and 73 s (3×3×3 k-mesh, bands at 4 k-points) on 16 vCPUs (AMD EPYC).", "HSE06+SOC single point with band energies (20 atoms, 3×3×3 k-mesh, bands at 4 k-points): 5.8 min on 32 vCPUs (AMD EPYC).", "Together these used 3.7 vCPU-hours."]}}